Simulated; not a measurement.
{"material": "amorphous In₄₁Si₂₄Sn₂₃Mg₁₂ oxide", "nominal_atomic_percent": {"In": 15.33, "Mg": 4.49, "O": 62.62, "Si": 8.97, "Sn": 8.6}, "how_its_cells_were_made": "The learned potential PET-MAD-S 1.6 cooled 6 melts of about 100 atoms (starting temperature 3700 to 4100 K) at 82 to 91 K/ps, with its pressure corrected to DFT's, to 45% of their starting temperature, and then to 300 K in a few ps. VASP, in r²SCAN+rVV10 without spin, then relaxed each glass's atoms and volume at 0 K. Springs kept the hot anions from pairing. So fast a quench leaves more disorder than a real glass has, and the composition may really crystallise or unmix.", "cell": "Number 2 of 6. One cell's values scatter about the glass's.", "atoms_in_the_cell": {"In": 16, "Mg": 5, "O": 65, "Si": 9, "Sn": 9}, "structure": {"method": "A learned potential's quench, last relaxed in r²SCAN+rVV10 by our DFT code.", "cubic_cell_side_angstrom": 10.891, "positions_angstrom": {"In": [[0.31, 9.84, 8.94], [5.39, 9.19, 6.48], [2.2, 1.91, 9.06], [5.93, 5.76, 1.21], [0.71, 8.76, 3.22], [9.33, 6.57, 8.85], [1.17, 7.61, 0.3], [7.76, 0.24, 9.94], [4.33, 8.39, 3.44], [5.33, 1.98, 7.26], [4.97, 5.65, 7.35], [7.83, 7.4, 4.72], [10.55, 3.69, 7.66], [1.91, 6.87, 7.69], [2.88, 0.05, 1.47], [8.88, 8.19, 0.94]], "Mg": [[10.54, 6.33, 5.8], [5.71, 9.3, 1.02], [7.35, 3.41, 9.51], [4.99, 0.55, 4.1], [1.08, 4.21, 0.76]], "O": [[7.57, 7.21, 9.89], [6.32, 2.8, 5.51], [1.88, 3.01, 4.82], [5.34, 7.57, 1.85], [10.07, 0.08, 10.31], [2.04, 3.8, 2.35], [3.62, 7.02, 6.3], [3.83, 10.02, 5.03], [9.38, 4.9, 5.1], [9.92, 4.57, 2.31], [4.34, 1.9, 9.14], [8.02, 8.62, 2.97], [10.66, 7.52, 1.77], [3.33, 5.69, 8.68], [0.81, 10.22, 4.97], [0.12, 2.33, 9.14], [8.04, 6.35, 1.57], [5.13, 8.25, 10.1], [6.32, 2.0, 0.09], [7.89, 3.57, 3.56], [0.08, 5.82, 7.78], [8.78, 1.43, 1.9], [6.61, 0.95, 3.08], [0.85, 8.65, 7.11], [2.07, 9.06, 1.6], [3.77, 1.83, 0.91], [6.98, 9.6, 8.71], [10.25, 8.18, 9.95], [1.51, 5.81, 5.59], [8.91, 7.56, 6.63], [8.7, 2.17, 10.17], [4.6, 10.2, 2.44], [9.49, 10.44, 7.49], [3.81, 9.82, 7.66], [1.71, 3.33, 7.4], [5.97, 8.26, 4.78], [0.21, 2.24, 0.75], [4.82, 4.92, 10.61], [2.24, 10.87, 10.25], [8.66, 4.61, 8.14], [5.0, 10.72, 10.58], [9.03, 2.55, 6.49], [6.55, 5.51, 5.43], [10.27, 10.38, 2.57], [2.45, 7.69, 4.0], [6.16, 0.23, 6.08], [7.62, 9.92, 0.79], [8.71, 10.56, 4.95], [2.11, 8.26, 9.4], [1.37, 0.37, 7.79], [7.16, 1.47, 8.25], [2.36, 3.68, 10.16], [3.38, 1.54, 6.44], [3.99, 4.02, 6.19], [5.97, 7.47, 7.72], [10.36, 2.63, 4.0], [3.94, 5.63, 4.05], [10.24, 7.84, 4.54], [4.09, 2.39, 3.76], [7.74, 4.11, 0.62], [1.84, 1.2, 2.94], [2.27, 5.89, 0.29], [5.68, 4.06, 2.43], [10.02, 5.34, 10.73], [6.17, 4.01, 7.92]], "Si": [[2.69, 3.03, 6.18], [2.52, 2.7, 3.34], [9.44, 3.92, 3.76], [6.47, 8.13, 9.13], [2.84, 6.42, 4.94], [4.81, 1.49, 10.66], [10.2, 1.71, 10.37], [8.99, 5.12, 1.06], [3.26, 5.03, 10.2]], "Sn": [[2.34, 10.47, 6.26], [7.09, 2.61, 1.97], [3.63, 9.54, 9.58], [10.11, 9.27, 5.96], [10.74, 1.41, 2.54], [5.2, 4.09, 4.37], [8.1, 0.73, 6.59], [7.68, 4.1, 6.38], [8.19, 10.58, 2.9]]}}, "density": {"method": "The volume that VASP's r²SCAN+rVV10 gave after the learned potential's quench.", "known_error": "It was 4% from the measured density (root mean square) in 45 oxide glasses and dense films.", "g_per_cm3": 5.55}, "thermal_conductivity": {"method": "Calculated by the harmonic theory of Allen and Feldman, in r²SCAN+rVV10 without spin, by our plane-wave PAW DFT code. That relaxed the cell's atoms again at its volume, to 0.003 eV/Å, and found its force constants by perturbation theory, at 500 eV and Γ. They were interpolated to 4×4×4 wavevectors, with the long-ranged forces of the Born charges. A mode's diffusivity sums its couplings to the others by the heat flux, and we gave that sum's delta function a Gaussian's standard deviation of 1.1 meV, which is four spacings of the lower half of the modes. The modes have Bose–Einstein statistics, and the structure is frozen at every temperature. Anharmonicity, the long free paths of sound waves, any electrons' heat and a film's interfaces are left out.", "known_error": "It usually reads low, and it failed its check on films. For about 55 bulk oxide glasses at room temperature, it gave a median 0.8 of the measured value, and 0.65 to 1.1 for eight in ten. About a quarter of those were measured as diffusivities, which we multiplied by our own heat capacities. For 19 oxide and nitride films the median was 0.8 too, but that range was 0.5 to 1.6, and it predicted the changes between one laboratory's films no better than assuming none. In–Zn and In–Ga–Zn oxides read 0.45 to 0.75, and no oxide of Hf or Zr could be checked. Other temperatures are nearly unchecked, and the cold values can be much lower still, as Si₃N₄'s was at 100 K.", "at_300_k_w_per_m_k": 0.729, "along_x_y_and_z_at_300_k_w_per_m_k": [0.767, 0.698, 0.722], "by_temperature_w_per_m_k": {"100 K": 0.402, "150 K": 0.536, "200 K": 0.626, "250 K": 0.687, "300 K": 0.729, "400 K": 0.781, "500 K": 0.81, "600 K": 0.827}}, "dielectric_response": {"method": "Perturbation theory in r²SCAN+rVV10 by our DFT code, on a shifted 2×2×2 mesh, with the ions' part from the harmonic modes at Γ. One soft mode can dominate that part in a cell.", "known_error": "These weren't themselves checked against measurements. In 356 oxide cells both constants were a median 2% above those of a method in VASP, whose static constant erred by about 25% against measured oxides. That one was 1.6 to 1.8 times too high for five of nine films with much La or Zr, and only 0.4 to 0.6 of the four highest measured constants, those of Nb₂O₅, SrTa₂O₆, LaLuO₃ and a bismuth borate.", "electronic_dielectric_constant": 3.74, "static_dielectric_constant": 15.3, "mean_born_charges_e": {"In": 3.31, "Mg": 2.17, "O": -1.96, "Si": 3.21, "Sn": 3.87}}, "run_times": ["r²SCAN+rVV10 relaxation, perturbation theory with a field and Allen–Feldman sums in our DFT code (104 atoms): 592 s on 16 vCPUs (AMD EPYC)."]}